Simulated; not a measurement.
{"formula": "C4H5N3", "space_group": "Cmc2_1", "property": "Bader charges", "method": {"name": "r²SCAN+rVV10, with Bader's analysis of the density", "program": "our DFT code", "known_error": "In our tests on over 100 crystals, our DFT code's and VASP's mean charges of an element differed by 0.01 e in the median, and by about 0.3 e at most, in perchlorates, where our DFT code's match a calculation with all the electrons."}, "notes": ["Sites are numbered by element in the order of the structure's list, and are given only where an element's atoms differ by 0.05 e or more.", "A Bader charge is not an oxidation state: in a salt it's usually smaller, and in an alloy it also counts how the atoms share the space.", "Our own script averages the atoms' charges, and gives any maximum of the density on a bond between two like atoms of a non-metal or metalloid to those atoms.", "The remaining notes are on the crystal's structure and ground state.", "In a crystal of molecules, the gap in r²SCAN+rVV10 was typically 35 to 45% narrower than by G₀W₀ in our tests."], "values": {"mean_charges_e": {"C": 0.71, "H": 0.18, "N": -1.25}, "charges_of_unlike_sites_e": {"C1": 0.45, "C2": 0.97, "H1": 0.43, "H2": 0.11, "H3": 0.12, "N1": -1.06, "N2": -1.34}, "mean_basin_volumes_Å3": {"C": 8.1, "H": 5.0, "N": 17.7}}, "structure": {"cell": {"a": 11.496, "b": 5.137, "c": 7.532}, "sites": [["C", "8b", 0.1073, 0.0787, 0], ["C", "8b", 0.1313, 0.2865, 0.1289], ["H", "4a", 0, 0.2875, 0.8375], ["H", "8b", 0.1064, 0.1077, 0.57], ["H", "8b", 0.1805, 0.075, 0.9073], ["N", "4a", 0, 0.1132, 0.9013], ["N", "8b", 0.1471, 0.4588, 0.2245]], "relaxed_in": "r²SCAN+rVV10", "starting_structure": "a measured one from the Crystallography Open Database"}, "ground_state": {"method": "r²SCAN+rVV10", "program": "our DFT code", "energy_above_hull_meV_per_atom": 293, "magnetic_order": "none"}, "notes_on_the_results": {"notes": ["The remaining notes are on the crystal's structure and ground state.", "Its volume ends 10% smaller than in the measured structure from which it began. The calculation leaves out thermal and zero-point expansion.", "The crystal's relaxation began in space group P2_1 with 24 atoms in the primitive cell, and ended within 0.03 Å of the higher symmetry of space group Cmc2_1.", "Another structure of this formula, a measured one (COD 2207775) in space group C2/c, made of separate C₄H₅N₃ molecules whose atoms are bonded differently, lies 114 meV per atom below the crystal."]}, "run_times": {"this_property": ["Our DFT code, r²SCAN+rVV10 single point with Bader charges (24 atoms, 180 k-points): 7 s on 16 vCPUs (AMD EPYC)."]}}